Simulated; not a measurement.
{"formula": "Te2Se", "space_group": "P6_3mc", "property": "point defect", "of": {"defect": "Sb on Se's site"}, "method": {"name": "r²SCAN+rVV10 supercell at one k-point, searched from several starting structures in PBEsol, corrected for its size, and set against HSE06's band edges", "program": "VASP 6.6.1, with our DFT code for the band edges and the permittivity, and pydefect 0.10.1 for the correction", "known_error": "Twenty-four acceptors' levels were 0.26 eV from measured ones on average, and mostly too deep; formation energies were 0.5 eV off for Schottky and Frenkel pairs, nearly all in halides, and a like calculation of neutral oxygen vacancies was 0.8 eV off."}, "notes": ["Charges from +1 to −1 were calculated, in a supercell of 48 atoms whose images lie 10.8 Å apart. There, at one mean-value k-point, away from Γ, VASP relaxed ten defect structures with PBEsol, and then, with r²SCAN+rVV10, the best at each charge that the defect held. A relaxation stops, often at its first step in the second functional, once it is predicted to gain under 4 meV more in the first or 8 meV in the second, and that gain is counted. One that runs out of steps may have up to 50 meV left. The size correction (after Kumagai and Oba) uses a static permittivity of 18 to 194 by axis.", "Each charge's spin was chosen at a k-point that splits degenerate levels, and in PBEsol unless another came close there, so a higher one may be the true one. Only the nearest neighbours are listed, so longer bonds may be left out.", "The remaining notes are on the crystal's structure and ground state.", "Without spin–orbit coupling, a narrow gap in r²SCAN+rVV10 of a compound of Sb, Te, Hg or Tl can be too wide as well as too narrow.", "With spin–orbit coupling a gap in r²SCAN+rVV10 is usually too narrow, so it needn't be nearer the real one than the gap without."], "caution": "Some of these results are doubtful; see the notes after them.", "values": {"host_band_gap_eV": 0.8, "stable_charges": [1, -1], "further_charges_may_be_stable": true, "transition_levels": [{"charges": "+1/-1", "above_valence_band_eV": 0.19, "below_conduction_band_eV": 0.61}], "formation_energy_with_fermi_level_at_valence_band_top_eV": {"+1": 1.38, "-1": 1.76}, "formation_energy_with_fermi_level_in_mid_gap_eV": 1.36, "growth_for_these_energies": {"favours_the_defect": "most", "chemical_potentials_from_elements_at_0_K_eV": {"Sb": -0.68, "Se": -0.03}, "in_equilibrium_with": ["the phases into which the crystal would decompose, in its place", "elemental Te", "solid TeSe from the Materials Project", "solid Sb₂Se₃ from the Materials Project"]}}, "structure": {"cell": {"a": 4.07, "c": 12.738}, "sites": [["Te", "2a", 0, 0, 0], ["Te", "2b", "1/3", "2/3", 0.1472], ["Se", "2b", "1/3", "2/3", 0.7738]], "relaxed_in": "r²SCAN+rVV10", "starting_structure": "a calculated one from the Open Quantum Materials Database"}, "ground_state": {"method": "r²SCAN+rVV10", "program": "our DFT code", "energy_above_hull_meV_per_atom": 56, "magnetic_order": "none"}, "notes_on_the_results": {"notes": ["Aligned by the mean electrostatic potential, HSE06's valence-band top lies 0.12 eV below r²SCAN+rVV10's, and its conduction-band bottom 0.07 eV above r²SCAN+rVV10's, whose gap is 0.60 eV with the supercell's settings. These values leave out spin–orbit coupling, which narrows the ground state's gap by 0.31 eV. Unless it is said below, a deep level stays put while those edges move, so its depth changes by that edge's shift.", "The level (+1/−1) is where those two charges cross, but the charge 0 may be stable between them, since the search for a trapped hole found only one that is spread over many atoms, whose depth this method can't give. The charge of +1 may not be stable at all, since the state at a charge of 0 may lie lower.", "At a charge of −1, it has 6 Te at 2.94 to 3.51 Å, where Se had 3 Te at 2.85 Å, and lies 0.3 Å off the site. At a charge of +1, it has 1 Se at 2.61 Å and 2 Te at 2.88 to 3.05 Å, where Se had 3 Te at 2.85 Å (of which 1 Te is now 3.70 Å away), and lies 0.8 Å off the site, and one Se atom has moved 0.8 Å towards the defect's site.", "These energies put the crystal 47 meV per atom above its competing phases of other formulas, so it is taken as level with them, which narrows the chemical potentials' range or fixes them.", "The spin isn't settled, since with two unpaired electrons the charge of +1 lies only about 0.10 eV higher than with none.", "These further numbers aren't settled. A state at a charge of 0 isn't counted, since a carrier might trap itself more deeply. If it is counted, then by r²SCAN+rVV10's own states, at +1, 0 and −1, the metastable (0/−1) lies 0.14 eV above the valence-band top. A carrier in a wide orbital is counted from its band edge there, and moves with it from r²SCAN to HSE06. The energy of so spread a hole depends on the cell. At its one k-point, the perfect crystal's highest filled level lies 0.11 eV below the valence-band top.", "The remaining notes are on the crystal's structure and ground state.", "The crystal's relaxation began in space group Cmc2_1 with 6 atoms in the primitive cell, and ended within 0.03 Å of the higher symmetry of space group P6_3mc.", "The crystal lies 56 meV per atom above another structure of this formula, one from our own calculations in space group C2, whose strongest bonds, judged by their lengths, form chains."]}, "run_times": {"this_property": ["Our DFT code, r²SCAN single point, 2 runs (6 atoms): 11 s (48 k-points) and 18 s (243 k-points) on 4 vCPUs (AMD EPYC).", "Our DFT code, r²SCAN single point with band energies, 4 runs (6 atoms, 128 k-points): from 14 s (bands at 10 k-points) to 35 s (bands at 147 k-points) on 4 vCPUs (AMD EPYC), summing to 93 s.", "Our DFT code, HSE06 single point with band energies (6 atoms, 96 k-points, bands at 9 k-points): 2.6 min on 16 vCPUs (AMD EPYC).", "Our DFT code, r²SCAN single point with band energies (6 atoms, 96 k-points, bands at 4 k-points): 12 s on 4 vCPUs (AMD EPYC).", "Our DFT code, r²SCAN DFPT Γ-point phonons, permittivity and Born charges with their ground state (6 atoms, 243 k-points, 784-point k-mesh for the density and further k-points of its own for the field's response): 1.7 min on 16 vCPUs (AMD EPYC).", "pydefect, finite-size charge corrections, 10 runs: 3 s each on 4 vCPUs (AMD EPYC), summing to 30 s.", "Its runs, timed or not, include those on the perfect crystal, and any on an element, but not those behind its hull of competing phases."]}}